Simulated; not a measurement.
{"step": "Si–O + H₂O → Si–OH + H–O", "site": "one of the stack's own Si–O bonds", "place": "0.1 Å into the amorphous InGaZnO₄ from interface 2, amorphous InGaZnO₄ over amorphous SiO₂", "stack": "amorphous SiO₂ on amorphous InGaZnO₄", "series": ["the reactions of one bond (at Si156–O185, one of the stack's own Si–O bonds) in a stack of amorphous SiO₂ on amorphous InGaZnO₄, by the reagent"], "model": "The clean cell has 245 atoms and is 11.0 × 11.0 Å in the plane. It repeats 14 Å of amorphous InGaZnO₄ and 12 Å of amorphous SiO₂, with no vacuum. The periodic stack has 14 Å of amorphous InGaZnO₄ and 12 Å of amorphous SiO₂, with two abrupt interfaces and no hydrogen. Both glasses were melted and quenched together, with walls to keep their cations from mixing, on the learned potential NEP89, and then annealed on the learned potential PET-MAD, while a restraint kept the layers from polarising along the normal. This one was chosen from 8 that r²SCAN relaxed, by their energies, gaps, built-in fields and odd coordinations. r²SCAN aged it by keeping whichever of 644 local disturbances lowered it, and relaxed its atoms and its period at a fixed area. The disorder of so small a cell leaves a built-in field of about 0.6 V/nm in the amorphous SiO₂, in r²SCAN. It is one model of many possible local structures.", "method": "Plane-wave PAW DFT in our DFT code, with waves that fade out about a cutoff of 510 eV and end at 561, the one k-point (¼, ¼, ¼) and 0.01 eV of Gaussian smearing. A model of springs sketched routes for this step, with its possible partners and the sides from which they meet. A learned potential followed those, and proposed 3 routes. The meta-GGA r²SCAN took a single point at each one's top, and relaxed the ends of each, with all atoms free in a fixed lattice. It ran a climbing-image nudged elastic band of five inner images on 2 of them, and the one with about the lowest top is given, with a preference for the named bonds and for low ends. The screened hybrid HSE06 then relaxed that route's ends and band again. The values in the double range-separated hybrid HISS are single points on HSE06's structures. The values in r²SCAN+rVV10 and the GGA RPBE are single points on r²SCAN's structures. The periodic images of each stage's fitted dipole are removed by this study's own model of layered dielectrics. Every functional's start, top and end were solved with a search for lower electronic states. This is one step at one site of one model, and another mechanism can be lower. The energies have no vibrations, tunnelling or temperature.", "known_errors": "Against 10 measured activation energies of H₂'s reaction with dangling bonds and of the H's loss, with zero-point terms, HSE06 was 0.35 eV off on average (16% of their size). That missed our marks, but beat predicting no change between like cases. The others' mean misses were: HISS 0.36 eV (17%), r²SCAN 0.39 eV (18%). At the Si and Ge of a channel, its barriers counted from H₂ in the gas were on average 0.33 eV too low (21%), and its energies to free an H atom 0.48 eV too high (18%). Some of the measured barriers count from H₂ dissolved in the oxide, which could move that first error by 0.1 eV (6%) either way. Those are all in Si, SiGe, SiC or SiO₂, and no other material's, passivant's or step's energy was checked. In 162 cases drawn at random, a wider search from another seed found a top over 0.1 eV lower in r²SCAN for 11, by up to 1.05 eV (65% of its barrier). In 124 cases, VASP's r²SCAN barrier on the same structures differed by 0.01 eV on average (0.9%).", "notes": ["In r²SCAN another route's end, with the products placed otherwise, lies 0.82 eV under this one's, so the barrier from there is that much higher.", "The two paths differ in whether Zn44–O89 changes, so some of the functionals' spread may come from that."], "conventions": "The reaction energy is the end's less the start's. Each is this route's own local minimum, with the reactants or the products side by side, and their lowest form can lie well under it. Atoms keep their numbers in the clean stack, but for added ones and the site's own H, which follow those, and z runs across the layers. Each near atom is given in one periodic image, so a bond may cross the cell's edge. An IAO charge is an atom's charge in our DFT code's intrinsic atomic orbitals.", "bonds_in_HSE06": {"broken": ["Ga7–O68", "In29–O119", "Zn43–O87", "Zn44–O89", "Zn60–O62", "Si156–O185", "O246–H248"], "formed": ["Ga6–O213", "In29–O211", "Zn43–O246", "Si156–O246", "O185–H248"]}, "barrier_eV": {"HSE06": 1.51, "HISS": 1.61, "r²SCAN": 1.55, "r²SCAN+rVV10": 1.56, "RPBE": 1.3}, "reverse_barrier_eV": {"HSE06": 1.04, "HISS": 1.19, "r²SCAN": 1.0, "r²SCAN+rVV10": 0.99, "RPBE": 0.75}, "reaction_energy_eV": {"HSE06": 0.47, "HISS": 0.42, "r²SCAN": 0.56, "r²SCAN+rVV10": 0.58, "RPBE": 0.55}, "eV over the neutral site alone and H₂O in the gas": {"start": {"HSE06": 0.5, "HISS": 0.37, "r²SCAN": 0.21, "r²SCAN+rVV10": -0.03, "RPBE": 1.23}, "top": {"HSE06": 2.01, "HISS": 1.98, "r²SCAN": 1.76, "r²SCAN+rVV10": 1.53, "RPBE": 2.53}, "end": {"HSE06": 0.97, "HISS": 0.78, "r²SCAN": 0.77, "r²SCAN+rVV10": 0.54, "RPBE": 1.78}}, "agreement_of_the_functionals": {"spread_of_the_barrier": "0.31 eV, or 21% of HSE06's barrier", "all_give_the_reaction_energy_one_sign": true}, "paths": {"HSE06": {"distance_along_it_angstrom": [0.0, 1.25, 2.36, 3.65, 4.97, 6.68, 8.28], "uncorrected_energy_eV": [0.0, 0.14, 0.13, 0.27, 1.53, 0.74, 0.48], "lengths_angstrom": {"Ga6–O213": [2.49, 2.48, 2.44, 2.39, 2.25, 2.1, 2.09], "Ga7–O68": [2.25, 2.28, 2.21, 2.29, 2.27, 2.38, 2.65], "In29–O119": [2.31, 3.47, 3.78, 3.74, 3.62, 3.19, 3.02], "In29–O211": [3.51, 2.36, 2.18, 2.18, 2.11, 2.18, 2.19], "Zn43–O87": [2.19, 2.16, 2.14, 2.17, 2.28, 2.68, 2.97], "Zn43–O246": [2.69, 2.46, 2.2, 2.2, 2.11, 2.07, 2.08], "Zn44–O89": [2.25, 2.32, 2.51, 2.53, 2.53, 2.55, 2.59], "Zn60–O62": [2.28, 2.29, 2.26, 2.33, 2.36, 2.48, 2.82], "Si156–O185": [1.69, 1.68, 1.67, 1.69, 1.99, 3.0, 3.2], "Si156–O246": [2.93, 2.84, 2.9, 2.77, 1.9, 1.72, 1.71], "O185–H248": [3.23, 3.1, 2.59, 1.98, 1.07, 0.98, 0.99], "O246–H248": [0.97, 0.97, 0.97, 0.96, 1.35, 1.5, 1.45]}}, "r²SCAN": {"distance_along_it_angstrom": [0.0, 1.2, 2.47, 3.38, 4.68, 6.19, 7.87], "uncorrected_energy_eV": [0.0, 0.14, 0.21, 0.31, 1.57, 0.85, 0.57], "lengths_angstrom": {"Ga6–O213": [2.43, 2.42, 2.43, 2.36, 2.24, 2.12, 2.09], "Ga7–O68": [2.2, 2.22, 2.21, 2.25, 2.27, 2.34, 2.65], "In29–O119": [2.33, 3.43, 3.68, 3.69, 3.53, 3.17, 3.02], "In29–O211": [3.48, 2.42, 2.23, 2.21, 2.15, 2.18, 2.18], "Zn43–O87": [2.18, 2.15, 2.13, 2.16, 2.27, 2.56, 2.88], "Zn43–O246": [2.71, 2.5, 2.23, 2.21, 2.11, 2.06, 2.07], "Zn60–O62": [2.22, 2.22, 2.22, 2.26, 2.3, 2.38, 2.78], "Si156–O185": [1.69, 1.68, 1.68, 1.69, 2.03, 2.98, 3.2], "Si156–O246": [2.92, 2.86, 2.89, 2.73, 1.91, 1.74, 1.72], "O185–H248": [3.23, 3.13, 2.34, 1.98, 1.08, 0.99, 0.99], "O246–H248": [0.97, 0.97, 0.96, 0.97, 1.34, 1.5, 1.46]}}}, "hydrogen's_vibrations_in_r²SCAN": {"moving_atoms_with_all_others_held": ["H248"], "harmonic_modes_per_cm": {"start": [755, 1198, 3442], "top": [847, 1408, 1943], "end": [881, 1148, 3069]}, "note": "The top's unstable mode needs atoms that are held here, so it isn't among these, and the top's zero-point term keeps a mode too many.", "zero_point_energy_to_add_eV": {"barrier": {"H": -0.074, "D": -0.052}, "reverse_barrier": {"H": -0.056, "D": -0.039}, "reaction_energy": {"H": -0.018, "D": -0.013}}}, "rates": {"about": "Estimates as (kT/h) exp(−barrier/kT), with any zero-point term above, and with no entropy or tunnelling. They are for atoms that already lie as at that end, so the supply of a reactant isn't in them. A barrier under 0.15 eV has none, nor has a path with no top between its ends, or an end that is held or that lies over a dip. The isotope ratio is from the harmonic partition functions of the modes above. An error of 0.1 eV is a factor of 18 at 125 °C, and of 6 at 400 °C.", "forward at 125 °C": {"log10_per_second": {"HSE06": -5.3, "HISS": -6.5, "r²SCAN": -5.8, "r²SCAN+rVV10": -5.9, "RPBE": -2.6}, "spread_in_decades": 3.9, "rate_over_that_with_D_for_every_moving_H": 1.9}, "forward at 400 °C": {"log10_per_second": {"HSE06": 2.4, "HISS": 1.6, "r²SCAN": 2.1, "r²SCAN+rVV10": 2.0, "RPBE": 4.0}, "spread_in_decades": 2.4, "rate_over_that_with_D_for_every_moving_H": 1.5}, "reverse at 125 °C": {"log10_per_second": {"HSE06": 0.5, "HISS": -1.4, "r²SCAN": 1.0, "r²SCAN+rVV10": 1.1, "RPBE": 4.1}, "spread_in_decades": 5.5, "rate_over_that_with_D_for_every_moving_H": 1.6}, "reverse at 400 °C": {"log10_per_second": {"HSE06": 5.8, "HISS": 4.7, "r²SCAN": 6.1, "r²SCAN+rVV10": 6.2, "RPBE": 8.0}, "spread_in_decades": 3.3, "rate_over_that_with_D_for_every_moving_H": 1.3}}, "electrons_in_HSE06": {"gap of amorphous InGaZnO₄, eV": 2.62, "start": {"iao_charges": {"O246": -0.79, "H247": 0.36, "H248": 0.37, "Si156": 1.75, "O185": -0.86}}, "top": {"iao_charges": {"O246": -0.85, "H247": 0.4, "H248": 0.38, "Si156": 1.71, "O185": -0.78}}, "end": {"iao_charges": {"O246": -0.85, "H247": 0.4, "H248": 0.37, "Si156": 1.75, "O185": -0.78}}}, "ends_in_HSE06": {"start": [{"atom": "O246", "bonds_angstrom": {"H248": 0.968, "H247": 0.969}, "bond_angles_degrees": [104.9]}, {"atom": "H247", "bonds_angstrom": {"O246": 0.969}}, {"atom": "H248", "bonds_angstrom": {"O246": 0.968}}, {"atom": "Si156", "bonds_angstrom": {"O211": 1.575, "O195": 1.624, "O81": 1.647, "O185": 1.69}, "bond_angles_degrees": [103.5, 103.6, 107.1, 107.3, 111.8, 122.4]}, {"atom": "O185", "bonds_angstrom": {"Si156": 1.69, "Ga8": 1.881, "In34": 2.272}, "bond_angles_degrees": [94.0, 130.5, 130.9]}], "end": [{"atom": "O246", "bonds_angstrom": {"H247": 0.988, "Si156": 1.713, "Zn43": 2.075}, "bond_angles_degrees": [95.1, 114.5, 121.2]}, {"atom": "H247", "bonds_angstrom": {"O246": 0.988}}, {"atom": "H248", "bonds_angstrom": {"O185": 0.985}}, {"atom": "Si156", "bonds_angstrom": {"O81": 1.611, "O211": 1.613, "O195": 1.629, "O246": 1.713}, "bond_angles_degrees": [91.4, 97.4, 105.1, 110.5, 118.2, 133.4]}, {"atom": "O185", "bonds_angstrom": {"H248": 0.985, "Ga8": 1.894, "In34": 2.159}, "bond_angles_degrees": [99.7, 103.3, 119.5]}]}, "near_atoms_in_HSE06_angstrom": {"start": {"H248": [0.73, 0.93, -1.67], "O185": [0.01, -0.78, 0.98], "O246": [0.33, 1.37, -0.91], "H247": [0.75, 2.25, -0.88], "Si156": [1.68, -0.59, 0.79], "Ga8": [-1.32, 0.48, 1.38], "O195": [1.96, -1.15, -0.71], "O210": [-1.4, -1.38, -1.83], "O87": [-0.94, 2.26, 1.23], "In34": [-1.44, -2.23, 0.0], "O216": [0.75, -0.21, -2.85], "Zn43": [1.23, 2.42, 1.4], "O211": [2.17, 0.82, 1.28], "Si172": [-0.88, -0.42, -2.98], "O103": [-2.81, -0.36, 0.61], "Si141": [1.82, -1.3, -2.29], "O81": [2.4, -1.71, 1.76], "O235": [-1.57, 1.04, -2.93], "O187": [-1.64, 0.08, 3.14], "O132": [-1.93, 3.04, -1.09], "O92": [-0.99, -3.28, 1.79], "O138": [1.58, 3.52, -0.18], "Si163": [-1.54, 2.62, -2.61], "In23": [0.97, -3.07, 2.54], "O186": [-0.12, 3.28, -3.04], "O98": [0.51, -2.14, 4.32], "Zn44": [0.17, 2.82, 4.19], "Si154": [2.97, 3.8, -1.02], "In29": [5.25, 1.31, 2.88], "O93": [2.47, 3.68, -2.56], "Ga6": [4.27, -2.0, 2.6], "O213": [-5.4, -0.21, 1.5], "Zn60": [-0.82, -3.3, 5.52], "O119": [-4.55, 2.83, 4.13], "O89": [-0.36, 3.46, 6.28], "O68": [0.92, -3.74, 6.5], "O62": [-1.44, -2.76, 7.65], "Ga7": [2.35, -4.08, 8.2]}, "top, those over 0.1 Å from the start": {"H248": [0.0, 0.0, 0.0], "O185": [-0.13, -0.65, 0.84], "O246": [0.94, 0.89, -0.37], "H247": [1.11, 0.96, -1.32], "Si156": [1.83, -0.44, 0.65], "Ga8": [-1.59, 0.49, 1.5], "O195": [2.11, -1.31, -0.7], "O87": [-1.05, 2.18, 1.16], "In34": [-1.5, -2.33, -0.02], "O216": [0.79, -0.18, -2.72], "Zn43": [1.22, 2.37, 1.1], "O211": [2.54, 0.87, 1.38], "O103": [-2.99, -0.4, 0.69], "O81": [2.29, -1.58, 1.75], "O235": [-1.49, 1.08, -2.75], "O132": [-1.87, 3.14, -1.11], "O138": [1.47, 3.57, -0.37], "Zn44": [0.2, 2.76, 4.01], "Si154": [2.9, 3.83, -1.12], "In29": [4.36, 1.13, 2.4], "O93": [2.51, 3.75, -2.68], "Ga6": [4.38, -2.05, 2.63], "O213": [-5.65, -0.42, 1.42], "O119": [-4.33, 3.13, 4.33], "O89": [-0.44, 3.47, 6.35]}, "end, those over 0.1 Å from the start": {"H248": [0.13, -0.43, 0.56], "O185": [-0.54, -0.97, 1.04], "O246": [1.13, 0.55, 0.19], "H247": [0.92, 0.57, -0.77], "Si156": [2.56, -0.31, 0.59], "Ga8": [-1.8, 0.38, 1.46], "O195": [2.78, -1.02, -0.86], "O210": [-1.67, -1.36, -1.77], "O87": [-1.28, 2.03, 1.07], "In34": [-1.71, -2.42, -0.05], "O216": [0.66, -0.23, -2.22], "Zn43": [1.68, 2.29, 1.2], "O211": [3.2, 1.0, 1.28], "Si172": [-0.9, -0.39, -2.76], "O103": [-3.18, -0.56, 0.71], "Si141": [1.95, -1.23, -2.25], "O81": [2.45, -1.51, 1.65], "O235": [-1.47, 1.12, -2.67], "O187": [-1.85, 0.06, 3.24], "O132": [-1.81, 3.26, -1.15], "O92": [-1.12, -3.36, 1.77], "O138": [1.46, 3.38, -0.35], "Si163": [-1.5, 2.72, -2.64], "In23": [0.84, -2.79, 2.21], "O186": [-0.09, 3.32, -3.17], "O98": [0.47, -2.04, 4.09], "Zn44": [0.11, 2.75, 3.93], "Si154": [2.87, 3.77, -1.1], "In29": [4.89, 1.12, 2.67], "O93": [2.5, 3.74, -2.67], "Ga6": [4.35, -2.07, 2.6], "O213": [-5.76, -0.6, 1.41], "Zn60": [-0.87, -3.36, 5.1], "O119": [-4.44, 3.05, 4.27], "O89": [-0.48, 3.5, 6.33], "O68": [0.71, -3.71, 6.23], "O62": [-1.52, -2.72, 7.77]}}, "other_routes_in_r²SCAN": ["Its top lies 0.33 eV over the given one's."], "run_times": ["r²SCAN relaxation in our DFT code (245 atoms): 102 s on 16 vCPUs (AMD EPYC).", "r²SCAN single point with a search for lower states in our DFT code, 4 runs (245 to 248 atoms): 117 to 275 s each on 16 vCPUs (AMD EPYC, Intel Xeon).", "sketches of the reaction's routes from a model of springs: 4 s on 2 vCPUs (AMD EPYC).", "searches for saddles and their ends with a learned potential, and not DFT (248 atoms): 71 s on one shared H100.", "r²SCAN single point in our DFT code, 3 runs (248 atoms): 76 to 95 s each on 16 vCPUs (AMD EPYC, Intel Xeon).", "r²SCAN relaxation of a reaction's end in our DFT code, 6 runs (248 atoms): 116 to 587 s each on 16 vCPUs (AMD EPYC, Intel Xeon).", "r²SCAN elastic band in our DFT code, 2 runs (248 atoms): 903 to 2,283 s each on 16 vCPUs (AMD EPYC, Intel Xeon).", "HSE06 relaxation in our DFT code (245 atoms): 22 s on one H200.", "HSE06 single point with a search for lower states in our DFT code, 4 runs (245 to 248 atoms): 39 to 43 s each on one H200.", "HSE06 relaxation of a reaction's end in our DFT code, 2 runs (248 atoms): 20 to 25 s each on one H200.", "HSE06 elastic band in our DFT code (248 atoms): 117 s on one H200.", "HISS single point with a search for lower states in our DFT code, 4 runs (245 to 248 atoms): 49 to 61 s each on one H200.", "RPBE single point with a search for lower states in our DFT code, 4 runs (245 to 248 atoms): 87 to 231 s each on 16 vCPUs (AMD EPYC, Intel Xeon).", "r²SCAN+rVV10 single point with a search for lower states in our DFT code, 4 runs (245 to 248 atoms): 107 to 123 s each on 16 vCPUs (AMD EPYC).", "r²SCAN displacements of hydrogen in our DFT code, 3 runs (248 atoms): 144 to 192 s each on 16 vCPUs (AMD EPYC, Intel Xeon)."]}